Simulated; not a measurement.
{"formula": "CuCrHfS4", "space_group": "P2_1/m", "property": "relaxed structure and formation energy", "method": {"name": "r²SCAN", "program": "dft", "known_error": "On magnetic metals in our tests, it missed measured formation enthalpies by 0.08 eV per atom and volumes by 2% on average. Its competing phases and elements may have used any of our builds. Put on one zero, their energies agreed within 0.13 meV per atom in nine of ten, but about one magnetic run in fifty ended in another state."}, "notes": ["A learned potential took the relaxation's first steps, and DFT finished it. No distortion of lower symmetry was looked for, except any that an order of spins or orbitals brings, so the crystal may be unstable against one.", "The values with spin–orbit coupling rest on a further run, with no atom moved and the spins started along c. All the others leave it out.", "The hull is built from a list of measured and predicted phases of these elements, in the same method. Most of those were relaxed by a learned potential and then loosely by DFT, which in a few left the potential's cell as it was.", "In our tests the cohesive energies of 22 transition metals missed by 0.4 eV per atom on average, and a compound carries its elements' errors in proportion.", "The states at the Fermi level are averaged over about 0.1 eV.", "A label such as S1 counts that element's sites, in the structure's order.", "Without a U, r²SCAN can turn an insulating sulfide or selenide with moments into a metal, as r²SCAN did GaV₄S₈ in our tests, though most such metals had no gap in HSE06 either.", "r²SCAN can give a metal moments that are too large, or that the real one lacks, and can choose the wrong order."], "caution": "Some of these results are doubtful; see the notes after them.", "structure": {"cell": {"a": 6.186, "b": 3.563, "c": 12.54, "beta": 100.67}, "sites": [["Cu", "2e", 0.185, 0.25, 0.3004], ["Cr", "2e", 0.2421, 0.25, 0.5132], ["Hf", "2e", 0.7449, 0.25, 0.001], ["S", "2e", 0.1285, 0.25, 0.1199], ["S", "2e", 0.3718, 0.25, 0.8796], ["S", "2e", 0.6262, 0.25, 0.6053], ["S", "2e", 0.8863, 0.25, 0.3895]], "relaxed_in": "r²SCAN", "before_relaxation": {"source": "a calculated one from the Alexandria database", "space_group": "P2_1/m", "cell": {"a": 6.179, "b": 3.564, "c": 12.651, "beta": 100.73}, "sites": [["Cu", "2e", 0.1857, 0.25, 0.3015], ["Cr", "2e", 0.2405, 0.25, 0.5128], ["Hf", "2e", 0.7441, 0.25, 0.0001], ["S", "2e", 0.1285, 0.25, 0.1207], ["S", "2e", 0.3702, 0.25, 0.8798], ["S", "2e", 0.6252, 0.25, 0.6022], ["S", "2e", 0.885, 0.25, 0.391]]}}, "values": {"formation_energy_eV_per_atom": -1.164, "energy_above_hull_meV_per_atom": 90, "cohesive_energy_eV_per_atom": 4.82, "band_gap_eV": 0.0, "states_at_fermi_level_per_eV_per_atom": 0.24, "unenhanced_sommerfeld_coefficient_mJ_per_K2_per_mol_of_atoms": 0.56, "density_g_per_cm3": 5.16, "volume_Å3_per_atom": 19.4, "magnetic_order": "ferromagnetic", "kind_of_order_is_decided_in_this_method": false, "net_moment_μB_per_formula_unit": 2.89, "formation_energy_with_spin_orbit_eV_per_atom": -1.162, "band_gap_with_spin_orbit_eV": 0.0, "states_at_fermi_level_with_spin_orbit_per_eV_per_atom": 0.24, "dimensions_of_bonding": 3, "is_polar": false, "nearest_neighbours_Å": {"Cu–S": 2.23, "Cr–S": 2.38, "Hf–S": 2.52}, "neighbours": {"Cu": "4 S (1 at 2.23 and 3 at 2.33 Å) and 1 Cr at 2.63 Å [CuS₄ tetrahedron, angles 97 to 120°]", "Cr": "6 S at 2.38 to 2.55 Å and 1 Cu at 2.63 Å [CrS₆ octahedron, angles 84 to 98°]", "Hf": "6 S (3 at 2.52, 2 at 2.55 and 1 at 2.56 Å) [HfS₆ octahedron]", "S1": "1 Cu at 2.23 Å and 3 Hf (2 at 2.55 and 1 at 2.56 Å)", "S2": "3 Hf at 2.52 Å", "S3": "2 Cu at 2.33 Å and 3 Cr (1 at 2.44 and 2 at 2.55 Å)", "S4": "1 Cu at 2.33 Å and 3 Cr (2 at 2.38 and 1 at 2.45 Å)"}, "shortest_distances_of_other_pairs_Å": {"Cr–Cr": 3.45, "Hf–Hf": 3.51, "Cu–Cu": 3.56}, "lowest_mixture_of_other_formulas": [{"formula": "Cu2Cr3HfS8", "space_group": "Pmna", "share_of_atoms": 0.667, "formation_energy_eV_per_atom": -1.072, "structure_is_by_analogy": true}, {"formula": "HfS2", "space_group": "P-3m1", "share_of_atoms": 0.286, "formation_energy_eV_per_atom": -1.804, "structure_is_from": "the Materials Project"}, {"formula": "Cu", "share_of_atoms": 0.048}], "energy_above_that_mixture_meV_per_atom": 66}, "notes_on_the_results": {"notes": ["Through its 4 S, Cu shares a face with 1 Cr, and corners with 2 Cu (Cu–S–Cu 100°), 6 Cr and 3 Hf. Through its 6 S, Cr shares a face with 1 Cu, edges with 6 Cr, and corners with 6 Cu. Through its 6 S, Hf shares edges with 6 Hf, and corners with 3 Cu.", "The formation energy is relative to fcc Cu, antiferromagnetic bcc Cr, hcp Hf and orthorhombic S₈.", "The crystal lies 90 meV per atom above another structure of this formula, one from the Materials Project in space group Imma. That structure has a formation energy of −1.254 eV per atom and 18.6 Å³ per atom, and is listed with 14 atoms in its primitive cell. On its own mesh of k-points, that structure's gap is 0.5 eV in r²SCAN (a full calculation may find another magnetic order, and a gap that differs by about 1 eV).", "The magnetic order is undecided, since the lowest states are too close to rank with confidence.", "It has no gap, as the valence and conduction bands overlap, by at least 0.31 eV.", "With spin–orbit coupling it has no gap, as the valence and conduction bands, of both spins together, overlap by at least 0.25 eV. Without it there is none, as they overlap by at least 0.27 eV. The two overlaps come from different k-points, so a change in them needn't all be the coupling's."]}, "run_times": {"relaxation_and_ground_state": ["The learned potential PET-OMat, first guess at the structure, which DFT may not use (14 atoms): 6 s on 4 vCPUs (Intel Xeon).", "r²SCAN single point (14 atoms, 40 k-points, spin-polarised): 22 s on 4 vCPUs (Intel Xeon).", "r²SCAN single point, 19 runs: from 11 s (14 atoms, 168 k-points, spin-polarised, light settings) to 2.0 min (28 atoms, 98 k-points, spin-polarised, light settings) on 16 vCPUs, summing to 11 min.", "r²SCAN relaxation, 2 runs (spin-polarised): 17 s (14 atoms, 144 k-points, 5 steps) and 51 s (28 atoms, 72 k-points, 6 steps) on 16 vCPUs.", "r²SCAN single point with band energies, 3 runs (14 atoms, 352 k-points, spin-polarised): from 34 s (bands at 24 k-points) to 47 s (bands at 253 k-points) on 16 vCPUs (Intel Xeon), summing to 2.0 min.", "r²SCAN single point with density of states (14 atoms, 70 k-points, 560-point k-mesh for the density of states, spin-polarised): 26 s on 16 vCPUs (Intel Xeon).", "r²SCAN+SOC single point with density of states (14 atoms, 70 k-points, 560-point k-mesh for the density of states): 62 s on 16 vCPUs (Intel Xeon).", "r²SCAN+SOC single point with band energies (14 atoms, 70 k-points, bands at 21 k-points): 32 s on 16 vCPUs (Intel Xeon).", "Together these used 4.4 vCPU-hours."]}}